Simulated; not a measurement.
{"formula": "LiAlF4", "space_group": "P2_1/c", "property": "effective masses", "method": {"name": "r²SCAN without spin–orbit coupling or phonons, as the bare bands' conductivity masses, averaged over each edge's carriers at 300 K", "program": "The DFT code and BoltzTraP2 26.3.1", "known_error": "We have no test on bands as narrow as its holes', whose masses depend strongly on the functional, and whose real carriers often hop as small polarons, while in our tests the electrons' masses of 12 semiconductors were 8% off HSE06's."}, "notes": ["A carrier's mass is the harmonic mean over directions.", "The distance to the next band is the least at one k-point, among the states within 0.1 eV of the edge.", "The remaining notes are on the crystal's structure and ground state.", "The gap of a halide in r²SCAN is typically 25 to 35% too narrow, by our tests."], "structure": {"cell": {"a": 5.353, "b": 4.487, "c": 5.253, "beta": 113.18}, "sites": [["Li", "2a", 0, 0, 0], ["Al", "2d", 0.5, 0, 0.5], ["F", "4e", 0.1822, 0.1761, 0.3734], ["F", "4e", 0.3726, 0.7233, 0.6794]], "relaxed_in": "r²SCAN", "starting_structure": "a calculated one, made by putting other elements into a structure from the Materials Project or the Crystallography Open Database and relaxing it with the learned potential PET-OMat"}, "values": {"electron_mass_mₑ": 0.62, "electron_masses_by_direction_mₑ": {"at 6° from c": 0.58, "along b": 0.62, "at 6° from the normal to the bc plane": 0.66}, "electron_density_of_states_mass_mₑ": 0.61, "effective_density_of_conduction_states_at_300_K_per_cm3": 1.2e+19, "conduction_bottom_at": "Γ", "distance_to_the_next_conduction_band_eV": 3.98, "hole_mass_mₑ": 3.8, "hole_masses_by_direction_mₑ": {"at 6° from c": 1.5, "along b": 10, "at 6° from the normal to the bc plane": 30}, "hole_density_of_states_mass_mₑ": 7.7, "effective_density_of_valence_states_at_300_K_per_cm3": 5.3e+20, "valence_top_at": "Γ", "distance_to_the_next_valence_band_eV": 0.0}, "ground_state": {"method": "r²SCAN", "program": "dft", "energy_above_hull_meV_per_atom": 10, "magnetic_order": "none"}, "run_times": {"this_property": ["r²SCAN single point with band energies (12 atoms, 72 k-points, bands at 144 k-points): 15 s on 4 vCPUs (Intel Xeon).", "r²SCAN single point with band energies, 4 runs (12 atoms, 72 k-points): from 6 s (bands at 266 k-points) to 16 s (bands at 320 k-points) on 16 vCPUs (Intel Xeon), summing to 38 s.", "BoltzTraP2, band interpolation and Boltzmann transport (12 atoms, 5 bands, 668 irreducible k-points): 13 s on 4 vCPUs (AMD EPYC).", "Together these used 12 vCPU-minutes."]}}